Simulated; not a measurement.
{"formula": "Cs2AuBr", "space_group": "P4/mmm", "property": "effective masses", "method": {"name": "r²SCAN+rVV10 without spin–orbit coupling or phonons, as the bare bands' conductivity masses, averaged over each edge's carriers at 300 K", "program": "The DFT code and BoltzTraP2 26.3.1", "known_error": "In our tests against HSE06 with spin–orbit coupling, r²SCAN's mean masses were 8% off for the electrons of 12 semiconductors and 13% off for the holes of nine, which were mostly too light."}, "notes": ["A carrier's mass is the harmonic mean over directions.", "The distance to the next band is the least at one k-point, among the states within 0.1 eV of the edge.", "Spin–orbit coupling on its heavy atoms can change the masses markedly.", "The remaining notes are on the crystal's structure and ground state.", "In our tests on compounds of Rh, Ir, Pd, Pt or Au with oxygen or a halogen, the gap in r²SCAN+rVV10 was typically 30 to 50% narrower than HSE06's, which may itself be too wide."], "structure": {"cell": {"a": 4.22, "c": 8.521}, "sites": [["Cs", "2g", 0, 0, 0.2508], ["Au", "1c", 0.5, 0.5, 0], ["Br", "1d", 0.5, 0.5, 0.5]], "relaxed_in": "r²SCAN+rVV10", "starting_structure": "a calculated one from the Alexandria database"}, "values": {"electron_mass_mₑ": 0.41, "electron_masses_by_direction_mₑ": {"in the ab plane": 0.43, "along c": 0.38}, "electron_density_of_states_mass_mₑ": 0.49, "effective_density_of_conduction_states_at_300_K_per_cm3": 8.5e+18, "conduction_bottom_at": "Z", "distance_to_the_next_conduction_band_eV": 1.5, "hole_mass_mₑ": 0.65, "hole_masses_by_direction_mₑ": {"in the ab plane": 0.6, "along c": 0.8}, "hole_density_of_states_mass_mₑ": 0.6, "effective_density_of_valence_states_at_300_K_per_cm3": 1.2e+19, "valence_top_at": "A", "distance_to_the_next_valence_band_eV": 1.33}, "ground_state": {"method": "r²SCAN+rVV10", "program": "dft", "energy_above_hull_meV_per_atom": 9, "magnetic_order": "none"}, "run_times": {"this_property": ["r²SCAN+rVV10 single point with band energies, 4 runs (4 atoms, 64 k-points): from 8 s (bands at 50 k-points) to 18 s (bands at 250 k-points) on 4 vCPUs (Intel Xeon), summing to 60 s.", "r²SCAN+rVV10 single point with band energies, 2 runs (4 atoms, 64 k-points, bands at 320 k-points): 6 to 7 s each on 16 vCPUs (AMD EPYC).", "BoltzTraP2, band interpolation and Boltzmann transport (4 atoms, 3 bands, 603 irreducible k-points): 17 s on 4 vCPUs (Intel Xeon).", "Together these used 8.6 vCPU-minutes."]}}